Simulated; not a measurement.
{"formula": "La6InSi2", "space_group": "Immm", "property": "magnetic ordering temperature, exchange couplings and magnons", "method": {"name": "r²SCAN linear response, with a classical Monte Carlo", "program": "The DFT code and UppASD 6.0.2"}, "notes": ["The spins are turned slightly, with all the electrons free to relax, and the energy is mapped on E = −Σ J e·e over pairs of unit vectors, so a positive J favours parallel spins.", "The response is on a k-mesh of 192 points, with 192 empty bands and a smearing of 0.1 eV.", "The model leaves out anisotropy, which can hold a collinear order against a small gain.", "The Curie–Weiss temperature is much rougher than an ordering temperature, and can have the wrong sign where couplings compete.", "A coupling's neighbours are the number of such pairs that an atom of its first site has, on average.", "An element's sites are numbered as they come in the structure."], "caution": "Some of these results are doubtful; see the notes after them.", "values": {"curie_temperature_K": null, "mean_field_temperature_K": null, "curie_weiss_temperature_K": 21, "model_keeps_the_order": false, "magnon_bandwidth_meV": null, "mean_spins_within_spheres_μB": {"La1": 0.05, "La3": 0.07, "In2": 0.04}, "chief_couplings": [{"pair": "La1–In2", "distance_Å": 3.52, "neighbours": 1, "spins": "opposed", "J_meV": -0.5}, {"pair": "La1–La3", "distance_Å": 3.78, "neighbours": 2, "spins": "parallel", "J_meV": 1.12}, {"pair": "La1–La3", "distance_Å": 3.8, "neighbours": 2, "spins": "parallel", "J_meV": 0.64}, {"pair": "La3–La3", "distance_Å": 3.82, "neighbours": 1, "spins": "parallel", "J_meV": 1.69}, {"pair": "La3–La3", "distance_Å": 4.53, "neighbours": 1, "spins": "parallel", "J_meV": 2.33}, {"pair": "La3–La3", "distance_Å": 5.92, "neighbours": 1, "spins": "parallel", "J_meV": 1.36}, {"pair": "La3–In2", "distance_Å": 4.02, "neighbours": 1, "spins": "opposed", "J_meV": -0.57}]}, "structure": {"cell": {"a": 10.066, "b": 10.463, "c": 10.767}, "sites": [["La", "8l", 0, 0.2056, 0.241], ["La", "8m", 0.2931, 0, 0.32], ["La", "8n", 0.2752, 0.1825, 0], ["In", "2a", 0, 0, 0], ["In", "2c", 0.5, 0.5, 0], ["Si", "4g", 0, 0.3784, 0], ["Si", "4j", 0.5, 0, 0.1105]], "relaxed_in": "r²SCAN", "starting_structure": "a calculated one from the Alexandria database"}, "ground_state": {"method": "r²SCAN", "program": "dft", "energy_above_hull_meV_per_atom": 11, "magnetic_order": "ferromagnetic", "kind_of_order_is_decided_in_this_method": false}, "notes_on_the_results": {"notes": ["No d or f shell in it has a moment of over 0.25 μB, so the model takes the atoms with the largest moments for its spins. Such moments needn't act as rigid spins, so its temperatures may be far off.", "In this calculation it is a metal.", "All of one atom's couplings add up to: La1 +3.52, La3 +9.25, In2 +4.39 meV. In such a sum each counts as positive where it favours this order. The model fades them out between 7 and 14 Å, and each sum is of the faded ones, though the chief couplings are given whole. In the model, parallel spins lie 0.98 meV per spin above this order, with the structure held.", "Cooled in UppASD, the model ends in a spiral or canted state, 0.26 meV per spin below this order. That gain is 7.7% of the cooled state's energy. In that state the La1–La3 pairs at 3.80 Å that are parallel in this order have a mean cosine of +0.16, and the La3–La3 pairs at 5.59 Å that are parallel in this order have a mean cosine of 0.00.", "In a classical Monte Carlo (UppASD) the cooled state orders at 13 K, against 30 K in mean field. Since that state isn't the collinear order that was calculated, neither of its temperatures is given as a value. Couplings from small turns may not hold so far from the calculated order, so they suggest only that turning some spins would lower it. Moments this small change their size as they turn, which the model leaves out, so the temperatures may be wrong by a factor of two or more. In a ferrimagnet the Curie–Weiss temperature describes only the susceptibility far above the transition, and says little about the transition itself.", "The remaining notes are on the crystal's structure and ground state.", "The magnetic order is undecided, since the lowest states are too close to rank with confidence. DFT often gives a metal weak moments that the real one lacks, so this one's may not be real."]}, "run_times": {"this_property": ["r²SCAN single point (18 atoms, 3×3×3 k-mesh, spin-polarised, light settings): 32 s on 4 vCPUs (AMD EPYC).", "r²SCAN single point with exchange couplings (18 atoms, 192 k-points, spin-polarised): 80 min on 16 vCPUs (AMD EPYC).", "UppASD, classical Heisenberg Monte Carlo temperature scan with the model's ground state (9 spins and 823 couplings per cell, supercells of some thousands of spins): 49 s on 16 vCPUs (AMD EPYC).", "Together these used 22 vCPU-hours."]}}